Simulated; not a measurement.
{"formula": "La2AgGa3Al4", "space_group": "P-4m2", "property": "electric field gradients and quadrupole couplings", "method": {"name": "r²SCAN", "program": "dft", "known_error": "In our tests on 74 crystals, 83 quadrupole couplings of various elements lay typically 10% from the measured ones, and within 25% four times in five, though small ones can be far off."}, "notes": ["The gradients are for atoms at rest. Vzz is the tensor's principal value of largest size. A coupling is the size of eQVzz/h, for the isotope's tabulated quadrupole moment Q (Stone, IAEA, INDC(NDS)-0833, 2021). A site's number counts its element's sites in the structure's order."], "caution": "Some of these results are doubtful; see the notes after them.", "structure": {"cell": {"a": 4.365, "c": 10.775}, "sites": [["La", "2g", 0, 0.5, 0.2501], ["Ag", "1a", 0, 0, 0], ["Ga", "1b", 0.5, 0.5, 0], ["Ga", "2g", 0, 0.5, 0.6355], ["Al", "1c", 0.5, 0.5, 0.5], ["Al", "1d", 0, 0, 0.5], ["Al", "2g", 0, 0.5, 0.8695]], "relaxed_in": "r²SCAN", "starting_structure": "a calculated one from the Alexandria database"}, "values": {"sites": {"La": {"Vzz_1e21_V_per_m2": -4.01, "asymmetry": 0.73, "isotope": "139La", "quadrupole_coupling_size_MHz": 20.0, "highest_NQR_line_MHz": 4.04}, "Ag": {"Vzz_1e21_V_per_m2": -8.43, "asymmetry": 0.0}, "Ga1": {"Vzz_1e21_V_per_m2": -5.34, "asymmetry": 0.0, "isotope": "69Ga", "quadrupole_coupling_size_MHz": 22.1, "highest_NQR_line_MHz": 11.0}, "Ga2": {"Vzz_1e21_V_per_m2": -0.49, "asymmetry": 0.18, "isotope": "69Ga", "quadrupole_coupling_size_MHz": 2.01, "highest_NQR_line_MHz": 1.01}, "Al1": {"Vzz_1e21_V_per_m2": -1.82, "asymmetry": 0.0, "Vzz_axis": "along c", "isotope": "27Al", "quadrupole_coupling_size_MHz": 6.46, "highest_NQR_line_MHz": 1.94}, "Al2": {"Vzz_1e21_V_per_m2": -1.89, "asymmetry": 0.0, "Vzz_axis": "along c", "isotope": "27Al", "quadrupole_coupling_size_MHz": 6.69, "highest_NQR_line_MHz": 2.01}, "Al3": {"Vzz_1e21_V_per_m2": -0.89, "asymmetry": 0.21, "Vzz_axis": "at right angles to c", "isotope": "27Al", "quadrupole_coupling_size_MHz": 3.14, "highest_NQR_line_MHz": 0.935}}}, "ground_state": {"method": "r²SCAN", "program": "dft", "energy_above_hull_meV_per_atom": 13, "magnetic_order": "none"}, "notes_on_the_results": {"notes": ["By Löwdin's projections, Al1's p orbital along the axis of Vzz holds 0.75 electrons, and the two across it 0.63 each on average; Al2's p orbital along the axis of Vzz holds 0.75 electrons, and the two across it 0.62 each on average; Al3's p orbital along the axis of Vzz holds 0.88 electrons, and the two across it 0.71 each on average. These counts move charge from anions to cations, so they compare only between sites with like neighbours, and to about 0.03 electron. In our tests an imbalance of under 0.2 electron followed the gradient poorly.", "At La, Ag, Ga1 and Ga2, a coarser mesh of k-points may change the gradient by up to a quarter, or by 0.04 × 10²¹ V/m² where it is small."]}, "run_times": {"this_property": ["r²SCAN single point with electric field gradients, 2 runs (10 atoms): 15 s (968 k-points) and 26 s (1,960 k-points) on 16 vCPUs (AMD EPYC).", "r²SCAN single point (10 atoms, 432 k-points): 32 s on 4 vCPUs (AMD EPYC).", "Together these used 13 vCPU-minutes."]}}